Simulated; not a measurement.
{"fragment": "CH3CH2I", "formula": "C2H5I", "face": "Cu(111)", "about": "Part of a network of reactions for the thermal atomic layer deposition of Cu on itself. The slab was cut from the crystal at rev-vdW-DF2's lattice (a = 3.608 Å), and is 6.2 Å thick, with its lowest 50% of atoms held. In rev-vdW-DF2's tests of this slab with Cl, CO and an adatom, a finer k-mesh than the energies' moved an energy of adsorption by up to 0.02 eV (1.4%), a wider cell (where the site was the same) by 0.03 eV (2.2%), and more held layers by 0.04 eV (3.0%), where the percentages are of those energies' mean size.", "method": "Plane-wave PAW DFT. rev-vdW-DF2 made the structures and vibrations, from starts that learned potentials proposed, and r²SCAN+rVV10, optB88-vdW and RPBE are single points on those structures. optB88-vdW is close kin to rev-vdW-DF2, so their agreement shows little, and RPBE has no dispersion, so it binds large fragments too weakly. A star marks what is adsorbed. Each fragment is alone in its cell on a clean face, where a film that grows is crowded and rough. Energies are electronic, with no zero-point energy unless they say so. The slab is Cu64, with its lowest 32 atoms held, in a cell of 0.90 nm² by 25 Å, with a dipole correction. Its k-mesh is 2×2 shifted for structures and 4×4 shifted for energies, which are extrapolated from a Gaussian smearing of 0.2 eV. Each energy had a search for lower electronic states. rev-vdW-DF2's also tested for a magnet, and the other methods have spin only where it found one. Free molecules and solids were relaxed in rev-vdW-DF2 too, in cells and meshes of their own, and each method has one cutoff for them and the slab. Atoms count as bonded within 1.22 times the sum of their covalent radii plus 0.1 Å, and hollows of different stacking aren't told apart. Wavenumbers are with the slab held still, so by the reduced mass the stretch of a bond to one of its atoms is too low, by up to about half where that atom is much the lighter.", "search": "The learned potential PET-MAD relaxed 112 starts, which were made by docking it at random sites. It then tried 64 changes to the lowest. Another learned potential relaxed 144 more starts. DFT relaxed 5 of the proposed structures.", "known_errors": ["Against 9 binding energies of H, O and small molecules on Ru, Rh and Ir, derived from measurements, the mean absolute error was 0.33 eV (29% of the mean size) in rev-vdW-DF2, 0.49 (43%) in r²SCAN+rVV10, 0.33 (29%) in optB88-vdW and 0.29 (25%) in RPBE. In rev-vdW-DF2, all of them were too strong. RPBE's error is mostly that of NH₃ and two alkanes, which it binds too weakly or not at all. In rev-vdW-DF2, 7 differences between them of over 0.2 eV (0.61 on average) were 25% off, and 100% had the right sign. So rev-vdW-DF2 missed our pass mark (0.2 eV and 25%, with differences under 50% off and 85% right in sign). Trends between faces are barely tested. No measured case had a halogen, a precursor or a large ligand, or was on Mo or a compound.", "A random 75 early fragments were searched again, about three times as hard and from another seed. In rev-vdW-DF2 that found a state over 0.1 eV lower (3% of a mean formation energy) in 6 of them, by at most 0.8 eV. The larger ones among them had had about 50 to 65 starts on PET-MAD, where later ones have 112."], "adsorption_energy_eV": {"reaction": "CH3CH2I(g) → CH3CH2I*", "rev-vdW-DF2": -0.67, "r²SCAN+rVV10": -0.88, "optB88-vdW": -0.72, "RPBE": 0.15, "range": "1.03 eV, 170% of their mean size (0.21 eV without RPBE)", "signs": "differ, but only by RPBE's"}, "formation_energy_eV": {"reaction": "2 CH4(g) + HI(g) → CH3CH2I* + 2 H2(g)", "rev-vdW-DF2": 0.56, "r²SCAN+rVV10": 0.51, "optB88-vdW": 0.48, "RPBE": 1.61, "range": "1.13 eV, 143% of their mean size (0.08 eV without RPBE)", "signs": "agree"}, "desorption": {"about": "Whole, by detailed balance with an ideal gas, assuming that every collision sticks with no barrier, on 15 sites a nm². It may react sooner. The adsorbate's atoms vibrate harmonically on a rigid slab, with imaginary modes and those under 50 cm⁻¹ raised to that, which understates the entropy of what is loosely bound.", "°C": [200, 300, 400], "rev-vdW-DF2_zero_point_change_on_adsorbing_eV": -0.0, "free_energy_of_adsorption_at_10_Pa_eV": {"rev-vdW-DF2": [0.53, 0.76, 1.0], "r²SCAN+rVV10": [0.32, 0.56, 0.79], "optB88-vdW": [0.48, 0.72, 0.95]}, "log10_rate_constant_per_s": {"rev-vdW-DF2": [9.4, 10.5, 11.2], "r²SCAN+rVV10": [7.2, 8.7, 9.7], "optB88-vdW": [8.9, 10.1, 10.9], "range": [2.2, 1.8, 1.5]}, "unbound_at_this_structure_or_too_weakly_bound_for_a_rate_in": ["RPBE"]}, "in_rev-vdW-DF2": {"bonded": "I to 2 Cu", "bonds_to_the_slab_Å": {"I8–Cu(s)": [2.76, 2.84]}, "own_bonds_Å": {"C1–H2": 1.1, "C1–H3": 1.1, "C1–H4": 1.1, "C1–C5": 1.5, "C5–H6": 1.1, "C5–H7": 1.1, "C5–I8": 2.23}, "bader_charge_e": 0.11, "bader_charges_e": {"C1": 0.03, "H2": 0.02, "H3": 0.02, "H4": 0.01, "C5": -0.12, "H6": 0.04, "H7": 0.05, "I8": 0.06}, "work_function_eV": {"clean": 5.02, "with_it": 3.94}, "d_band_centre_of_the_bonded_atoms_when_clean_eV": -2.44, "largest_move_of_a_slab_atom_Å": 0.07, "wavenumbers_cm-1": "26 29 40 63 78 96 231 250 413 718 923 937 1035 1154 1204 1356 1409 1421 1429 2912 2961 2971 3013 3051", "structure_Å": "C1 0.00 0.00 3.63; H2 -0.92 0.44 4.04; H3 -0.27 -0.47 2.67; H4 0.35 -0.78 4.32; C5 1.02 1.09 3.45; H6 1.39 1.54 4.38; H7 0.72 1.87 2.73; I8 2.89 0.30 2.51; Cu(s) 2.07 -0.63 0.04; Cu(s) 3.36 1.61 0.04"}, "run_times": ["a search for a fragment's poses with the learned potential PET-MAD (72 atoms): 338 s on 16 vCPUs (Intel Xeon).", "relaxations with a learned potential, and not DFT (72 atoms): 6 s on one shared H100.", "rev-vdW-DF2 relaxation of a slab, 6 runs (64 to 72 atoms): 33 to 692 s each on 16 vCPUs (AMD EPYC, Intel Xeon).", "rev-vdW-DF2 single point on a slab, with a search for lower electronic states, 3 runs (64 to 72 atoms): 22 to 707 s each on 16 vCPUs (AMD EPYC, Intel Xeon).", "r²SCAN+rVV10 single point on a slab, with a search for lower electronic states, 2 runs (64 to 72 atoms): 210 to 437 s each on 16 vCPUs (AMD EPYC).", "optB88-vdW single point on a slab, with a search for lower electronic states, 2 runs (64 to 72 atoms): 68 to 73 s each on 16 vCPUs (AMD EPYC, Intel Xeon).", "RPBE single point on a slab, with a search for lower electronic states, 2 runs (64 to 72 atoms): 50 to 77 s each on 16 vCPUs (AMD EPYC).", "rev-vdW-DF2 force constants of an adsorbate by finite differences in the DFT code, 2 runs (72 atoms): 319 to 482 s each on 16 vCPUs (AMD EPYC)."]}